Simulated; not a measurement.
{"formula": "K2BaPuBr8", "space_group": "P2/m", "property": "relaxed structure and formation energy", "method": {"name": "r²SCAN+U (U = 1 eV on Pu)", "program": "dft", "known_error": "On 18 oxides and halides of Np and Pu in our tests, each left out of the fit of its elements' energies, it missed measured formation enthalpies by 0.04 eV per atom on average, but, partly against estimated enthalpies, it put some halides 0.05 to 0.27 too low."}, "notes": ["A learned potential took the relaxation's first steps, and DFT finished it. No distortion of lower symmetry was looked for, except any that an order of spins or orbitals brings, so the crystal may be unstable against one.", "The values with spin–orbit coupling rest on a further run, with no atom moved and the spins started along c. All the others leave it out.", "The hull is built from a list of measured and predicted phases of these elements, in the same method. Most of those were relaxed by a learned potential and then loosely by DFT, which in a few left the potential's cell as it was.", "The energies of the metals with a U, and of O₂, F₂ and Cl₂, each have a shift that is fitted to measured formation enthalpies.", "The density takes Pu's mass number as 244.", "A label such as Br1 counts that element's sites, in the structure's order.", "The formation energy is relative to bcc K, bcc Ba, Pu's fitted energy and solid Br₂.", "Our list of phases has no other structure of this formula, so none was compared.", "The moments on plutonium are the spins alone, without the orbital moment, which opposes the spin and is usually as large or larger. The real moments on plutonium, and their order, may be quite different, or they may vanish.", "Plutonium has no stable isotope, so this crystal is radioactive.", "The formation energy isn't corrected for spin–orbit coupling.", "In our tests on NpO₂ and PuO₂, the gap in r²SCAN+U was 0.9 to 1.4 eV too narrow (against the measured gaps in McCleskey et al., J. Appl. Phys. 113, 013515, 2013).", "r²SCAN+U can choose the wrong magnetic order, or give one to a crystal that really has none."], "caution": "Some of these results are doubtful; see the notes after them.", "values": {"formation_energy_eV_per_atom": -1.918, "energy_above_hull_meV_per_atom": 83, "band_gap_eV": 0.43, "gap_is_direct": false, "least_direct_gap_eV": 0.46, "density_g_per_cm3": 3.75, "volume_Å3_per_atom": 40.55, "magnetic_order": "ferromagnetic", "kind_of_order_is_decided_in_this_method": false, "net_moment_μB_per_formula_unit": 4.0, "band_gap_with_spin_orbit_eV": 0.46, "dimensions_of_bonding": 3, "is_polar": false, "nearest_neighbours_Å": {"Pu–Br": 2.75, "Ba–Br": 3.12, "K–Br": 3.16}, "neighbours": {"K": "6 Br (2 at 3.16, 2 at 3.35 and 2 at 3.44 Å)", "Ba": "6 Br (2 at 3.12 and 4 at 3.35 Å) [BaBr₆ octahedron, angles 68 to 112°]", "Pu": "6 Br (2 at 2.75 and 4 at 2.79 Å) [PuBr₆ octahedron, angles 85 to 95°]", "Br1": "1 Ba at 3.12 Å and 2 K at 3.16 Å", "Br2": "1 Pu at 2.75 Å and 2 K at 3.35 Å", "Br3": "1 Pu at 2.79 Å, 1 Ba at 3.35 Å and 1 K at 3.44 Å"}, "lowest_mixture_of_other_formulas": [{"formula": "K2PuBr6", "space_group": "P2_1/c", "share_of_atoms": 0.75, "formation_energy_eV_per_atom": -1.82, "structure_is_from": "Alexandria"}, {"formula": "BaBr2", "space_group": "Pnma", "share_of_atoms": 0.25, "formation_energy_eV_per_atom": -2.547, "structure_is_from": "the Materials Project"}], "energy_above_that_mixture_meV_per_atom": 83}, "structure": {"cell": {"a": 6.609, "b": 9.663, "c": 7.644, "beta": 94.5}, "sites": [["K", "2i", 0, 0.2506, 0], ["Ba", "1g", 0.5, 0, 0.5], ["Pu", "1h", 0.5, 0.5, 0.5], ["Br", "2m", 0.0977, 0, 0.2586], ["Br", "2n", 0.1447, 0.5, 0.2877], ["Br", "4o", 0.369, 0.2867, 0.7101]], "relaxed_in": "r²SCAN+U (U = 1 eV on Pu)", "before_relaxation": {"source": "a calculated one from the Alexandria database", "space_group": "P2/m", "cell": {"a": 7.155, "b": 9.595, "c": 7.574, "beta": 92.95}, "sites": [["K", "2i", 0, 0.2488, 0], ["Ba", "1g", 0.5, 0, 0.5], ["Pu", "1h", 0.5, 0.5, 0.5], ["Br", "2m", 0.146, 0, 0.2441], ["Br", "2n", 0.1776, 0.5, 0.2873], ["Br", "4o", 0.3592, 0.2901, 0.71]]}}, "notes_on_the_results": {"notes": ["The lowest orders that were compared lie within 1 meV per magnetic atom of each other, so in this method the crystal would order only below about 10 K, if at all, unless other pairs of spins couple more strongly.", "Through its 6 Br, Ba shares edges with 2 Pu. Through its 6 Br, Pu shares edges with 2 Ba. That count leaves out K.", "The magnetic order is undecided, since the lowest states are too close to rank with confidence.", "Occupations of the f shells' natural orbitals, out of 1 for each spin, with U = 1 eV on Pu: Pu, majority 0.99 × 4, 0.23, 0.19, 0.15 and minority 0.11, 0.09 × 2, 0.03 × 3, 0.00. These 5f orbitals are found without spin–orbit coupling, which would mix them, so the real states are combinations of them.", "The electrons with a U may settle in several states, and this is the lowest that a search found in this cell.", "The band gap is indirect, from the zone-boundary point k = (0, 0.5, 0) to the zone-boundary point k = (0, 0.5, 0.5). Both edges of the gap belong to the majority spin. The least direct gap within one spin lies at the zone-boundary point k = (0, 0.5, 0). Here k is in the reciprocal axes of the conventional cell.", "Spin–orbit coupling changes the gap by at most a third, and on average narrows the direct gaps by under a third of the least one, so the bands are taken not to be inverted by it."]}, "run_times": {"relaxation_and_ground_state": ["The learned potential PET-OMat, first guess at the structure, which DFT may not use (12 atoms): 7 s on 4 vCPUs (AMD EPYC).", "r²SCAN+U single point, 10 runs (12 atoms, spin-polarised): from 10 s (12 k-points, light settings) to 3.0 min (24 k-points) on 4 vCPUs, summing to 5.9 min.", "r²SCAN+U single point, 12 runs (spin-polarised): from 15 s (24 atoms, 18 k-points, light settings) to 1.7 min (12 atoms, 96 k-points) on 16 vCPUs, summing to 8.0 min.", "r²SCAN+U search for the lowest filling of the orbitals, 2 runs (12 atoms, 6 k-points, spin-polarised, light settings): 11 to 34 s each on 4 vCPUs (AMD EPYC).", "r²SCAN+U relaxation, 6 runs (spin-polarised): from 34 s (12 atoms, 45 k-points, 2 steps) to 12 min (24 atoms, 18 k-points, 22 steps) on 16 vCPUs, summing to 20 min.", "r²SCAN+U single point with band energies, 3 runs (12 atoms, spin-polarised): from 16 s (24 k-points, bands at 13 k-points) to 56 s (80 k-points, bands at 30 k-points) on 16 vCPUs, summing to 1.9 min.", "r²SCAN+U+SOC single point with band energies, 2 runs (12 atoms, 24 k-points): 98 s (bands at 13 k-points) and 8.2 min (with a search for the band edges over many further k-points) on 16 vCPUs (Intel Xeon).", "Together these used 11 vCPU-hours."]}}